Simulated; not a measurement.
{"formula": "Zr3OsCu", "space_group": "Cmcm", "property": "Bader charges", "method": {"name": "r²SCAN, with Bader's analysis of an all-electron density by linearised augmented plane waves (LAPW), on the structure that was relaxed by PAW", "program": "The DFT code, after a first analysis in the DFT code", "known_error": "LAPW is used since a first analysis by PAW showed a very flat density between the atoms. There a small change of the density can create, remove or multiply the electrons outside the atoms, and the DFT code warns that even a small error or strain can change an atom's charge by over 1 e. We give no figure for LAPW's own error, and these values are for one functional, one volume and one k-mesh, and for its default basis. A larger basis can still change or remove a faint maximum."}, "notes": ["Sites are numbered by element in the order of the structure's list, and are given only where an element's atoms differ by 0.05 e or more.", "A Bader charge is not an oxidation state: in a salt it's usually smaller, and in an alloy it also counts how the atoms share the space.", "Our own script averages the atoms' charges, and gives any maximum of the density on a bond between two like atoms of a non-metal or metalloid to those atoms.", "Electrons between the atoms, as in an electride, count as an atom's unless the density has a maximum there.", "The values leave out spin–orbit coupling."], "structure": {"cell": {"a": 4.623, "b": 17.308, "c": 4.642}, "sites": [["Zr", "4c", 0, 0.061, 0.25], ["Zr", "4c", 0, 0.2501, 0.25], ["Zr", "4c", 0, 0.4382, 0.25], ["Os", "4c", 0, 0.8427, 0.25], ["Cu", "4c", 0, 0.6555, 0.25]], "relaxed_in": "r²SCAN", "starting_structure": "a calculated one from the Alexandria database"}, "values": {"mean_charges_e": {"Zr": 1.1, "Os": -2.31, "Cu": -0.83}, "charges_of_unlike_sites_e": {"Zr1": 0.91, "Zr2": 1.53, "Zr3": 0.85}, "mean_basin_volumes_Å3": {"Zr": 16.1, "Os": 26.9, "Cu": 16.8}, "electrons_outside_the_atoms_per_formula_unit": 0.15}, "ground_state": {"method": "r²SCAN", "program": "dft", "energy_above_hull_meV_per_atom": 14, "magnetic_order": "none"}, "notes_on_the_results": {"notes": ["The density has maxima away from the nuclei, whose 0.15 electrons per formula unit belong to no atom.", "Those maxima are faint: on the way to a nearby nucleus the density falls by at most 0.2%. The charges of a formula unit's atoms add up to the electrons outside the atoms, and so depend on them too.", "No other run in this record confirms LAPW's figures."]}, "run_times": {"this_property": ["r²SCAN single point with Bader charges (10 atoms, 540 k-points): 29 s on 4 vCPUs (AMD EPYC).", "r²SCAN all-electron LAPW single point with Bader charges (10 atoms, 540 k-points): 4.0 min on 4 vCPUs (Intel Xeon).", "Together these used 18 vCPU-minutes."]}}